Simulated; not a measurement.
{"formula": "AgInGeS4", "space_group": "I-4", "property": "piezoelectric response", "method": {"name": "r²SCAN+rVV10, from the Berry phases and stresses of strained cells, the Born charges and the vibrations at Γ, at 0 K, with the response to a field in r²SCAN", "program": "dft", "known_error": "In our tests of r²SCAN on three crystals like wurtzite, d₃₃ was 2 to 20% from the measured one, and a soft crystal's coefficients, or those whose electrons' and atoms' parts largely cancel, can be much further off."}, "notes": ["The coefficients are the independent ones of one domain, in Voigt's notation, with x along a and y in the plane of a and b. e is for a held strain, and d for a free crystal. Both change sign in the inverted crystal.", "The remaining notes are on the crystal's structure and ground state.", "r²SCAN+rVV10 puts Cu's and Ag's filled d levels too high, so such a compound's gap is typically 0.6 to 1.1 eV too narrow, and can close."], "values": {"largest_longitudinal_e_C_per_m2": 0.3, "largest_longitudinal_d_pC_per_N": 8.2, "largest_shear_d_pC_per_N": 22.7, "size_of_hydrostatic_d_pC_per_N": 0.0, "largest_longitudinal_g_mV_m_per_N": 99.0, "largest_thickness_coupling_k2_percent": 1.8, "largest_shear_thickness_coupling_k2_percent": 5.1, "largest_clamped_film_e31f_C_per_m2": 0.35, "largest_harvesting_figure_GPa": 1.6, "e_C_per_m2": {"e14": -0.22, "e15": -0.07, "e31": 0.11, "e36": -0.33}, "d_pC_per_N": {"d14": -10.6, "d15": -3.3, "d31": 3.7, "d36": -21.4}, "elastic_constants_GPa": {"C11": 50.4, "C12": 21.8, "C13": 34.6, "C33": 49.0, "C44": 21.0, "C66": 15.2, "C16": -0.2}}, "structure": {"cell": {"a": 5.84, "c": 9.918}, "sites": [["Ag", "2a", 0, 0, 0], ["In", "2b", 0, 0, 0.5], ["Ge", "2c", 0, 0.5, 0.25], ["S", "8g", 0.232, 0.2601, 0.3579]], "relaxed_in": "r²SCAN+rVV10", "starting_structure": "a calculated one from the Alexandria database"}, "ground_state": {"method": "r²SCAN+rVV10", "program": "dft", "energy_above_hull_meV_per_atom": 4, "magnetic_order": "none"}, "notes_on_the_results": {"notes": ["The longitudinal e is largest in size along (x, y, z) = (0.58, 0.58, 0.58), at −0.30 C/m². Of that, +0.52 comes from the electrons with the atoms held, and −0.82 from the atoms' shifts.", "A plate's most nearly longitudinal thickness vibration has a coupling k² of up to 1.8%, with the plate's normal along (x, y, z) = (0.61, 0.58, 0.54). Along it, the static permittivity with the cell held is 8.9, and the stiffness against stretching is 62 GPa. A shear thickness vibration's k² is up to 5.1%, with the normal along (x, y, z) = (−0.02, 0.74, 0.67). Its motion is along (x, y, z) = (1.00, 0.04, −0.01), with an e of 0.27 C/m² in size and a stiffness at zero field of 17.8 GPa. The static permittivity along that normal is 8.9.", "In a film that its substrate holds in the plane, the transverse coefficient e₃₁,f, which is the charge on its faces for a stretch in the plane, is up to 0.35 C/m² in size, with the film's normal along (x, y, z) = (0.58, 0.58, 0.56). With that normal, e₃₁,f is +0.35 C/m² for a stretch along (x, y, z) = (0.80, −0.30, −0.52), against +0.18 for one across that. Of the +0.35, −0.44 comes from the electrons with the atoms held, and +0.79 from the atoms' shifts. The harvesting figure e₃₁,f²/ε is up to 1.6 GPa, with the normal along (x, y, z) = (0.59, 0.59, 0.56), where the film's relative permittivity is 9.0.", "In size, the largest longitudinal d is 8.2 pC/N, along (x, y, z) = (0.58, 0.58, 0.58). The largest voltage coefficient g of a plate with electrodes on its faces, which is d over the free crystal's permittivity, both along its normal, is 99.0 mV m/N, along (x, y, z) = (0.58, 0.58, 0.57). The largest shear coefficient of any cut is 22.7 pC/N in size, with the field along c, and the shear in the plane normal to the field. The crystal isn't polar, so an equal pressure on all sides gives no polarisation."]}, "run_times": {"this_property": ["r²SCAN+rVV10 finite-difference Γ-point phonons with their ground state (7 atoms, 5×5×5 k-mesh): 76 s on 16 vCPUs (Intel Xeon).", "r²SCAN DFPT permittivity and Born charges with their ground state (7 atoms, 5×5×5 k-mesh, further k-points of its own for the field's response): 15 s on 16 vCPUs (AMD EPYC).", "r²SCAN+rVV10 single point with Berry-phase polarisation, 5 runs (7 atoms, 5×5×5 k-mesh): 15 to 51 s each on 4 vCPUs (Intel Xeon), summing to 2.2 min.", "Together these used 33 vCPU-minutes."]}}